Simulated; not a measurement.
{"material": "Au(111) on RuO₂(100) (rutile structure)", "family": "metal films on metallic oxides", "design": {"metal": "Au(111)", "substrate": "RuO2(100)"}, "interface": "Au(111) on RuO₂(100) (rutile structure)", "metal_structure": "fcc", "model": "A clean film on a clean face, at 0 K. It is strained to a common cell with at least six of its atoms to a layer, and never to a smaller one or a multiple of that, even where the two lattices match, so it usually meets the face at many different sites. The work of adhesion is the work to part them, or twice the metal's surface energy if that is less. The contact angle follows from it by the Young–Dupré equation.", "method": "r²SCAN+rVV10 with PAW at 450 eV, in the DFT code. The learned potential PET-MAD searched for the face's reconstruction and the film's placing, and DFT relaxed the lowest that it found, with the ceramic's lower half held and the film's outer layers rigid. There is no dipole correction. Each material's crystal and surface energy, and an insulator's band edges, were calculated once beforehand, and aren't among this design's timed runs.", "check_against_measurements": {"summary": "No measurement of wetting was found for these crystals, so the values are unchecked. On insulating oxides and halides, the same method's changes were 0.73 J/m² off, against 0.84 for predicting none.", "properties": {}}, "caution": "Some of these results are doubtful; see the notes after them.", "work_of_adhesion_J_per_m2": 0.95, "work_to_part_J_per_m2": 0.95, "work_to_part_before_sides_relax_J_per_m2": 1.19, "work_to_part_by_PET_MAD_J_per_m2": 0.41, "contact_angle_degrees": 103, "metal_surface_energy_J_per_m2": 1.22, "ceramic_surface_energy_mean_of_both_faces_J_per_m2": 2.04, "first_layer_above_highest_ceramic_atom_angstrom": 2.0, "first_layer_to_nearest_ceramic_atom": {"Au–O": {"least_angstrom": 2.16, "mean_angstrom": 2.57}, "Au–Ru": {"least_angstrom": 2.95, "mean_angstrom": 3.3}}, "in_the_top_angstrom_of_a_cell_of_the_bare_face": "1 O and 1 Ru", "area_angstrom2": 97.1, "film_principal_strains": [0.0353, -0.0095], "angle_as_laid_between_film_shortest_in_plane_bond_and_face_shortest_repeat_degrees": 6.8, "k_mesh": [4, 2, 1], "crystals": ["RuO₂ is indexed in P42/mnm, with a = 4.467 Å, c = 3.104 Å, as DFT relaxed it. It started from the Crystallography Open Database's entry 9007541, which PET-MAD relaxed first."], "structure_relaxed_by_PET_MAD": {"cell_angstrom": [[-4.467, -6.208, 0.0], [8.934, -9.311, 0.0], [0.0, 0.0, 28.769]], "elements": ["O", "O", "O", "O", "O", "O", "O", "Ru", "Ru", "Ru", "Ru", "Ru", "Ru", "Ru", "O", "O", "O", "O", "O", "O", "O", "O", "O", "O", "O", "O", "O", "O", "Ru", "Ru", "Ru", "Ru", "Ru", "Ru", "Ru", "O", "O", "O", "O", "O", "O", "O", "O", "O", "O", "O", "O", "O", "O", "Ru", "Ru", "Ru", "Ru", "Ru", "Ru", "Ru", "O", "O", "O", "O", "O", "O", "O", "O", "O", "O", "O", "O", "O", "O", "Ru", "Ru", "Ru", "Ru", "Ru", "Ru", "Ru", "O", "O", "O", "O", "O", "O", "O", "Au", "Au", "Au", "Au", "Au", "Au", "Au", "Au", "Au", "Au", "Au", "Au", "Au", "Au", "Au", "Au", "Au", "Au", "Au", "Au", "Au", "Au", "Au", "Au", "Au", "Au", "Au", "Au", "Au", "Au", "Au", "Au", "Au", "Au", "Au", "Au", "Au", "Au", "Au", "Au", "Au", "Au", "Au", "Au", "Au", "Au", "Au", "Au", "Au", "Au", "Au", "Au"], "positions_angstrom": [[1.615, -12.414, 5.5], [1.615, -9.31, 5.5], [1.615, -3.102, 5.5], [1.615, -6.206, 5.5], [-2.852, -6.206, 5.5], [6.082, -12.414, 5.5], [6.082, -9.31, 5.5], [2.159, -10.862, 6.453], [2.159, -7.758, 6.453], [-2.308, -7.758, 6.453], [2.159, -4.654, 6.453], [-2.308, -4.654, 6.453], [6.626, -10.862, 6.453], [6.626, -7.758, 6.453], [3.14, -12.415, 7.292], [3.14, -9.311, 7.292], [-1.327, -9.311, 7.292], [3.14, -6.207, 7.292], [-1.327, -6.207, 7.292], [-1.327, -3.103, 7.292], [7.607, -9.311, 7.292], [0.869, -10.863, 7.823], [0.869, -7.759, 7.823], [0.869, -1.552, 7.823], [0.869, -4.655, 7.823], [5.336, -13.967, 7.823], [5.336, -10.863, 7.823], [5.336, -7.759, 7.823], [4.467, -12.415, 8.686], [4.467, -9.311, 8.686], [-0.0, -9.311, 8.686], [4.467, -6.207, 8.686], [-0.0, -6.207, 8.686], [-0.0, -3.104, 8.686], [-4.467, -6.207, 8.686], [3.598, -10.863, 9.564], [3.598, -7.76, 9.564], [-0.869, -7.76, 9.564], [3.598, -4.656, 9.564], [-0.869, -4.656, 9.564], [-0.869, -1.552, 9.564], [3.598, -13.967, 9.564], [5.827, -6.209, 10.084], [1.353, -9.308, 10.089], [1.343, -3.107, 10.103], [1.347, -6.205, 10.097], [-3.123, -6.217, 10.101], [5.819, -12.424, 10.094], [5.826, -9.316, 10.087], [2.244, -10.862, 10.948], [2.237, -7.756, 10.958], [-2.237, -7.766, 10.974], [2.232, -4.655, 10.97], [-2.232, -4.666, 10.966], [6.713, -10.869, 10.955], [6.718, -7.762, 10.948], [3.119, -12.412, 11.805], [3.115, -9.306, 11.801], [-1.346, -9.315, 11.812], [3.118, -6.205, 11.808], [-1.346, -6.218, 11.806], [-1.349, -3.114, 11.804], [7.584, -9.314, 11.816], [0.915, -10.855, 12.362], [0.911, -7.755, 12.394], [0.892, -1.574, 12.425], [0.901, -4.664, 12.417], [5.364, -13.997, 12.404], [5.371, -10.874, 12.359], [5.379, -7.755, 12.345], [4.416, -12.427, 13.161], [4.429, -9.313, 13.13], [-0.036, -9.314, 13.169], [4.437, -6.207, 13.137], [-0.06, -6.218, 13.192], [-0.081, -3.124, 13.205], [8.863, -9.334, 13.21], [3.692, -10.84, 14.068], [3.726, -7.75, 14.065], [-0.84, -7.786, 14.052], [3.7, -4.667, 14.065], [-0.899, -4.697, 14.053], [-0.895, -1.598, 14.084], [3.655, -13.958, 14.105], [8.514, -25.948, 16.215], [8.941, -28.785, 16.156], [5.488, -21.818, 16.095], [5.762, -24.711, 16.125], [6.066, -27.558, 16.195], [10.881, -24.151, 16.203], [2.359, -17.628, 16.102], [2.735, -20.488, 16.137], [3.068, -23.42, 16.187], [7.821, -20.153, 16.224], [8.13, -23.068, 16.241], [4.916, -16.079, 16.128], [5.226, -18.929, 16.111], [9.27, -24.405, 18.545], [9.684, -27.253, 18.475], [6.196, -20.299, 18.535], [6.51, -23.176, 18.545], [6.861, -26.044, 18.555], [7.245, -28.892, 18.553], [3.143, -16.22, 18.523], [3.484, -19.068, 18.517], [3.808, -21.94, 18.529], [4.124, -24.832, 18.545], [8.913, -21.522, 18.56], [1.103, -20.775, 18.498], [5.89, -17.424, 18.523], [10.011, -22.836, 20.902], [10.354, -25.7, 20.902], [6.918, -18.777, 20.902], [7.262, -21.642, 20.902], [7.606, -24.507, 20.902], [7.949, -27.372, 20.902], [3.826, -14.718, 20.902], [4.17, -17.583, 20.902], [4.513, -20.448, 20.902], [4.857, -23.313, 20.902], [5.2, -26.178, 20.902], [1.764, -19.254, 20.902], [2.108, -22.119, 20.902], [8.636, -25.86, 23.269], [8.98, -28.725, 23.269], [5.544, -21.801, 23.269], [5.888, -24.666, 23.269], [6.231, -27.531, 23.269], [11.042, -24.188, 23.269], [2.451, -17.742, 23.269], [2.795, -20.607, 23.269], [3.139, -23.472, 23.269], [7.949, -20.13, 23.269], [8.293, -22.995, 23.269], [4.857, -16.071, 23.269], [5.2, -18.936, 23.269]]}, "structure_relaxed_by_DFT": {"cell_angstrom": [[-4.467, -6.208, 0.0], [8.934, -9.311, 0.0], [0.0, 0.0, 28.769]], "elements": ["O", "O", "O", "O", "O", "O", "O", "Ru", "Ru", "Ru", "Ru", "Ru", "Ru", "Ru", "O", "O", "O", "O", "O", "O", "O", "O", "O", "O", "O", "O", "O", "O", "Ru", "Ru", "Ru", "Ru", "Ru", "Ru", "Ru", "O", "O", "O", "O", "O", "O", "O", "O", "O", "O", "O", "O", "O", "O", "Ru", "Ru", "Ru", "Ru", "Ru", "Ru", "Ru", "O", "O", "O", "O", "O", "O", "O", "O", "O", "O", "O", "O", "O", "O", "Ru", "Ru", "Ru", "Ru", "Ru", "Ru", "Ru", "O", "O", "O", "O", "O", "O", "O", "Au", "Au", "Au", "Au", "Au", "Au", "Au", "Au", "Au", "Au", "Au", "Au", "Au", "Au", "Au", "Au", "Au", "Au", "Au", "Au", "Au", "Au", "Au", "Au", "Au", "Au", "Au", "Au", "Au", "Au", "Au", "Au", "Au", "Au", "Au", "Au", "Au", "Au", "Au", "Au", "Au", "Au", "Au", "Au", "Au", "Au", "Au", "Au", "Au", "Au", "Au", "Au"], "positions_angstrom": [[1.615, -12.414, 5.5], [1.615, -9.31, 5.5], [1.615, -3.102, 5.5], [1.615, -6.206, 5.5], [-2.852, -6.206, 5.5], [6.082, -12.414, 5.5], [6.082, -9.31, 5.5], [2.159, -10.862, 6.453], [2.159, -7.758, 6.453], [-2.308, -7.758, 6.453], [2.159, -4.654, 6.453], [-2.308, -4.654, 6.453], [6.626, -10.862, 6.453], [6.626, -7.758, 6.453], [3.14, -12.415, 7.292], [3.14, -9.311, 7.292], [-1.327, -9.311, 7.292], [3.14, -6.207, 7.292], [-1.327, -6.207, 7.292], [-1.327, -3.103, 7.292], [7.607, -9.311, 7.292], [0.869, -10.863, 7.823], [0.869, -7.759, 7.823], [0.869, -1.552, 7.823], [0.869, -4.655, 7.823], [5.336, -13.967, 7.823], [5.336, -10.863, 7.823], [5.336, -7.759, 7.823], [4.467, -12.415, 8.686], [4.467, -9.311, 8.686], [0.0, -9.311, 8.686], [4.467, -6.207, 8.686], [0.0, -6.207, 8.686], [0.0, -3.104, 8.686], [-4.467, -6.207, 8.686], [3.598, -10.863, 9.564], [3.598, -7.76, 9.564], [-0.869, -7.76, 9.564], [3.598, -4.656, 9.564], [-0.869, -4.656, 9.564], [-0.869, -1.552, 9.564], [3.598, -13.967, 9.564], [5.82, -6.208, 10.082], [1.349, -9.308, 10.085], [1.343, -3.106, 10.092], [1.345, -6.204, 10.09], [-3.122, -6.215, 10.09], [5.817, -12.422, 10.087], [5.821, -9.315, 10.084], [2.243, -10.862, 10.945], [2.24, -7.756, 10.951], [-2.232, -7.765, 10.963], [2.237, -4.655, 10.96], [-2.231, -4.665, 10.96], [6.711, -10.869, 10.953], [6.714, -7.762, 10.947], [3.133, -12.416, 11.764], [3.135, -9.307, 11.754], [-1.331, -9.313, 11.767], [3.139, -6.204, 11.761], [-1.337, -6.214, 11.772], [-1.34, -3.113, 11.779], [7.594, -9.318, 11.783], [0.947, -10.854, 12.378], [0.944, -7.755, 12.396], [0.923, -1.568, 12.409], [0.933, -4.661, 12.409], [5.383, -13.992, 12.392], [5.395, -10.874, 12.364], [5.408, -7.754, 12.361], [4.408, -12.423, 13.149], [4.422, -9.314, 13.124], [-0.038, -9.311, 13.157], [4.433, -6.207, 13.137], [-0.052, -6.21, 13.171], [-0.067, -3.108, 13.183], [8.865, -9.325, 13.185], [3.635, -10.846, 14.008], [3.641, -7.755, 13.986], [-0.889, -7.779, 13.974], [3.616, -4.664, 13.975], [-0.911, -4.685, 13.994], [-0.906, -1.586, 14.054], [3.618, -13.958, 14.054], [8.468, -25.972, 16.138], [8.934, -28.817, 16.087], [5.467, -21.83, 15.97], [5.722, -24.724, 15.974], [6.008, -27.557, 16.016], [10.823, -24.126, 16.05], [2.29, -17.598, 15.998], [2.714, -20.462, 16.047], [3.059, -23.416, 16.089], [7.791, -20.16, 16.118], [8.09, -23.084, 16.142], [4.922, -16.104, 16.033], [5.22, -18.942, 16.0], [9.268, -24.406, 18.396], [9.679, -27.249, 18.357], [6.182, -20.308, 18.392], [6.489, -23.18, 18.396], [6.831, -26.038, 18.395], [7.219, -28.871, 18.378], [3.138, -16.185, 18.348], [3.484, -19.036, 18.36], [3.805, -21.926, 18.376], [4.119, -24.835, 18.388], [8.912, -21.529, 18.4], [1.1, -20.777, 18.374], [5.882, -17.433, 18.387], [10.026, -22.826, 20.693], [10.369, -25.691, 20.693], [6.933, -18.768, 20.693], [7.277, -21.633, 20.693], [7.62, -24.498, 20.693], [7.964, -27.363, 20.693], [3.841, -14.709, 20.693], [4.184, -17.574, 20.693], [4.528, -20.439, 20.693], [4.872, -23.304, 20.693], [5.215, -26.169, 20.693], [1.779, -19.245, 20.693], [2.123, -22.11, 20.693], [8.651, -25.851, 23.06], [8.995, -28.716, 23.06], [5.559, -21.792, 23.06], [5.902, -24.657, 23.06], [6.246, -27.522, 23.06], [11.057, -24.179, 23.06], [2.466, -17.733, 23.06], [2.81, -20.598, 23.06], [3.154, -23.463, 23.06], [7.964, -20.12, 23.06], [8.308, -22.986, 23.06], [4.872, -16.062, 23.06], [5.215, -18.927, 23.06]]}, "notes_on_the_results": {"known_limit": "There is no Hubbard U, and no spin unless the metal is a magnet, so the oxide's metal ions at the cut face may be poorly described. "}, "run_times": ["search of a film's placings with PET-MAD (136 atoms): 41 s on 16 vCPUs (Intel Xeon).", "r²SCAN+rVV10 relaxation of a slab, 5 runs (52 to 136 atoms): 44 to 339 s each on 16 vCPUs (AMD EPYC, Intel Xeon)."]}